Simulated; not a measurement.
{"step": "Ru(EtCp)2* → Ru(cyclo[C(CHCH3)CHCHCHCH])(EtCp)* + H*", "covered_by": "(EtCp)*, 2 in the cell, or 1.2 a nm²", "abbreviations": {"EtCp": "ethylcyclopentadienyl, C7H9"}, "face": "RuAl(100)", "about": "Part of a network of reactions for the thermal atomic layer deposition of RuAl on itself. The slab was cut from the crystal at rev-vdW-DF2's lattice (a = 2.993 Å), and is 8.8 Å thick, with its lowest 57% of atoms held and Al outermost. In rev-vdW-DF2 it had the lowest surface energy of 8 endings of 5 low-index faces that aren't polar, each in its smallest cell, at chemical potentials midway between those of the film's equilibria with its two neighbouring solids. In rev-vdW-DF2's tests of this slab with Cl, CO and an adatom, a finer k-mesh than the energies' moved an energy of adsorption by up to 0.02 eV (0.9%), a wider cell (where the site was the same) by 0.02 eV (0.9%), and more held layers by 0.02 eV (1.2%), where the percentages are of those energies' mean size.", "method": "Plane-wave PAW DFT in our DFT code. rev-vdW-DF2 made the structures and vibrations, from starts that learned potentials proposed, and r²SCAN+rVV10, optB88-vdW and RPBE are single points on those structures. optB88-vdW is close kin to rev-vdW-DF2, so their agreement shows little. RPBE has no dispersion, so it binds large fragments too weakly, to the slab and to each other. A star marks what is adsorbed. Energies are electronic, with no zero-point energy unless they say so. PET-MAD ran with D3 dispersion. The slab is Al72Ru54, with its lowest 72 atoms held, in a cell of 1.61 nm² by 30 Å, with a dipole correction. Its k-mesh is 2×2 shifted for structures and 3×3 for energies, which are extrapolated from a Gaussian smearing of 0.2 eV. Each energy had a search for lower electronic states. rev-vdW-DF2's also tested for a magnet, and the other methods have spin only where it found one. In a bond or a structure the slab's atoms are marked (s) and the layer's (l), and z is from the slab's highest atom under the layer alone. Atoms count as bonded within 1.22 times the sum of their covalent radii plus 0.1 Å, and hollows of different stacking aren't told apart. Wavenumbers are with the slab held still, so by the reduced mass the stretch of a bond to one of its atoms is too low, by up to about half where that atom is much the lighter. The layer is held still too, so the stretch of a heavy atom's bond to one of its light atoms can be several times too low. The layer's copies are spectators, and whatever the equation names is added to them. Every structure has that same count, which stay whole on the slab but are arranged anew, and its energy is taken against the layer alone, as its own search arranged it, which needn't be the lowest way. What is added can squeeze the spectators into the rest of a small cell, which can cost more than on a wide face at this coverage. Only a metal atom that is added, bare or in a complex, may bond to spectators, and not if one of its ligands is their like. Any other bond to one counts as another species, and so as another step. Whether such a layer would form, or last at a process's temperature, isn't tested here. Each reactant and product is at its lowest found, in a cell of its own with the whole layer. But Ru(EtCp)2* was sought by landing the free molecule, so a lower form may lie behind a barrier. A path may pass through such a form, and the values still count from the given one.", "the_layer_alone_in_rev-vdW-DF2": {"copies_by_their_bonds": {"C to 1 Al (×2)": 2}}, "search": "The learned potential PET-MAD began 18 scans and 40 guesses with the bonds half made, tried tops in 112 further arrangements of the spectators, and refined the lowest. DFT tried 2 of its lowest paths, and a lower one may exist. Moves between sites, of the spectators too, are taken to be faster than the step.", "known_errors": ["Against 15 barriers of small molecules on Ru, Rh, Ir and NiAl, derived from measurements (three are those of functionals that match molecular beams, one of them RPBE), the mean absolute error was 0.41 eV (46% of the mean size) in rev-vdW-DF2, 0.50 (55%) in r²SCAN+rVV10, 0.35 (39%) in optB88-vdW and 0.16 (18%) in RPBE. On average rev-vdW-DF2 put the 7 from the gas 0.56 eV (77%) too low, the 5 splittings on the surface 0.29 eV (31%) too low and the 3 recombinations 0.28 eV (22%) too high. In rev-vdW-DF2, 29 differences between them of over 0.2 eV (0.87 on average) were 58% off, and 86% had the right sign. So rev-vdW-DF2 missed our pass mark (0.2 eV and 25%, with differences under 50% off and 85% right in sign). RPBE met it. Trends between faces are barely tested. No measured case had a halogen, a precursor or a large ligand, or was on Mo or a silicide.", "In all 26 whole reactions that were checked against tabulated enthalpies (of metal halides, carbonyls and RuO₄), all four methods put the way from the gaseous precursor to the film too far uphill, by a mean 1.6 to 1.9 eV a molecule (47% to 57% of the mean size). Their spread doesn't show this error, and how it's shared among the steps is unknown.", "That check is of clean faces. Among spectators only two values were checked, water's binding among O on Ru and CO's barrier to burning among O on Rh (with 0.44 of a layer, against the measured 0.5), and the mean absolute error was 0.18 eV (20% of the mean size) in rev-vdW-DF2, 0.33 (37%) in r²SCAN+rVV10, 0.18 (21%) in optB88-vdW and 0.27 (30%) in RPBE. These are too few for a pass.", "A lower arrangement may exist. A fragment that is no step's reactant has seldom had such a start.", "Of 161 random states and tops on covered faces, a search twice as long from another seed found one lower by over 0.1 eV for 29 (18%), by 1.12 eV at most, and only a higher one for 25. It found one for 1 of the 2 that had none.", "In 14 random cases with no spin in the narrower cells, VASP's r²SCAN+rVV10 gave the saddles' heights over their two ends within 0.008 eV of this program's on average (1.0% of their mean size), and 0.04 eV at worst."], "outcome": "The top is a saddle that was converged on DFT's forces, with a negative curvature along its mode. DFT relaxations from its two sides gave the structures before and after it. Those could stop at 0.05 eV/Å, so either may be a shelf and no true minimum.", "top_above_the_reactants_eV": {"covered": {"rev-vdW-DF2": 1.51, "r²SCAN+rVV10": 1.74, "optB88-vdW": 1.58, "RPBE": 1.87, "range": "0.36 eV, 21% of their mean size (0.23 eV without RPBE)"}, "clean": {"rev-vdW-DF2": 1.18, "r²SCAN+rVV10": 1.23, "optB88-vdW": 1.27, "RPBE": 1.53}}, "top_above_the_free_molecule_eV": {"covered": {"rev-vdW-DF2": 0.65, "r²SCAN+rVV10": 1.01, "optB88-vdW": 0.43, "RPBE": 2.8, "range": "2.37 eV, 194% of their mean size (0.58 eV without RPBE)", "signs": "agree"}, "clean": {"rev-vdW-DF2": 0.44, "r²SCAN+rVV10": 0.44, "optB88-vdW": 0.39, "RPBE": 1.82}}, "rise_of_the_top_from_the_clean_face_eV": {"rev-vdW-DF2": 0.21, "r²SCAN+rVV10": 0.57, "optB88-vdW": 0.04, "RPBE": 0.98, "range": "0.94 eV, 209% of their mean size (0.53 eV without RPBE)", "signs": "agree"}, "rates": {"about": "By transition-state theory, at kT/h over the highest in free energy of the top and the two sides, with no tunnelling, diffusion or count of equivalent paths. Where two fragments meet, a constant is per site, and is to be multiplied by both coverages. The adsorbate's atoms vibrate harmonically on a rigid slab, with imaginary modes and those under 50 cm⁻¹ raised to that, which understates the entropy of what is loosely bound. They leave out the layer's own vibrations and the entropy of its arrangements. The products apart have no energy here, so no rise to them is counted.", "°C": [200, 300, 400], "forward": {"rev-vdW-DF2_zero_point_change_to_the_top_eV": -0.18, "rev-vdW-DF2_prefactor_over_the_top_at_300_°C_per_s": "1.5e+12", "log10_rate_constant_per_s": {"rev-vdW-DF2": [-2.0, 0.5, 2.3], "r²SCAN+rVV10": [-4.4, -1.5, 0.6], "optB88-vdW": [-2.8, -0.1, 1.8], "RPBE": [-5.8, -2.6, -0.4], "range": [3.8, 3.1, 2.7], "range_without_RPBE": [2.4, 2.0, 1.7]}}, "from_the_gas": {"about": "Of an ideal gas that is trapped at every collision, and then either leaves or takes this step, on 15 sites a nm². It assumes a free way to where the path begins, which may be a ready hole in the layer, so the real chance may be orders of magnitude lower.", "collisions_per_site_and_s_at_10_Pa": [4800.0, 4300.0, 4000.0], "log10_chance_per_collision_if_the_way_in_is_free": {"rev-vdW-DF2": [-11.3, -10.2, -9.3], "r²SCAN+rVV10": [-15.1, -13.4, -12.1], "optB88-vdW": [-9.0, -8.3, -7.7], "RPBE": [-34.2, -29.1, -25.5], "range": [25.2, 20.8, 17.8], "range_without_RPBE": [6.1, 5.1, 4.4]}}}, "in_rev-vdW-DF2": {"apart": {"Ru(EtCp)2*": "no bond to the slab"}, "along_the_path": {"before": {"eV_against_the_top_on_the_structures_mesh": -1.2, "parting_C22–H23_Å": 1.11, "bonded": "no bond to the slab"}, "top": {"eV_against_the_top_on_the_structures_mesh": 0.0, "parting_C22–H23_Å": 1.55, "bonded": "C to 1 Al; H to 1 Al"}, "after": {"eV_against_the_top_on_the_structures_mesh": -1.29, "parting_C22–H23_Å": 2.74, "bonded": "C to 1 Al; H to 1 Ru"}}, "at_the_top": {"bonds_to_the_slab_Å": {"C22–Al(s)": [2.34], "H23–Al(s)": [1.76]}, "own_bonds_Å": {"C2–C6": 1.53, "Ru1–C9": 2.2, "C6–C9": 1.5, "Ru1–C10": 2.19, "C9–C10": 1.44, "Ru1–C12": 2.19, "C10–C12": 1.43, "Ru1–C14": 2.18, "C12–C14": 1.43, "Ru1–C16": 2.18, "C9–C16": 1.44, "C14–C16": 1.44, "C18–C22": 1.52, "Ru1–C25": 2.21, "C22–C25": 1.47, "Ru1–C26": 2.18, "C25–C26": 1.44, "Ru1–C28": 2.19, "C26–C28": 1.44, "Ru1–C30": 2.17, "C28–C30": 1.43, "Ru1–C32": 2.21, "C25–C32": 1.46, "C30–C32": 1.45}, "bader_charge_e": -0.67, "bader_charges_e": {"Ru1": 0.61, "C2": 0.03, "C6": 0.08, "C9": -0.08, "C10": -0.11, "C12": -0.1, "C14": -0.1, "C16": -0.11, "C18": 0.02, "C22": -0.27, "C25": -0.09, "C26": -0.13, "C28": -0.16, "C30": -0.12, "C32": -0.29}, "work_function_eV": {"the_layer_alone": 3.39, "with_it": 3.27}, "wavenumbers_cm-1": "1296i 28 36 47 64 67 80 88 95 124 167 182 182 192 221 225 267 323 355 370 391 397 411 433 453 471 542 574 588 608 623 628 771 777 793 796 799 812 817 819 841 852 861 868 875 882 892 967 967 995 1007 1021 1027 1031 1038 1040 1045 1061 1073 1179 1192 1202 1214 1249 1269 1301 1312 1340 1349 1352 1355 1359 1367 1380 1417 1426 1429 1438 1448 1450 1459 1513 2879 2898 2907 2946 2954 2955 2989 3008 3018 3100 3100 3123 3127 3136 3139 3146 3149", "to_the_nearest_spectators_Å": ["H31–H(l) 2.04", "H21–H(l) 2.37"], "structure_Å": "Ru1 0.00 0.00 4.49; C2 -3.71 0.12 5.44; H3 -3.38 0.05 4.40; H4 -4.67 0.66 5.45; H5 -3.89 -0.89 5.82; C6 -2.67 0.86 6.28; H7 -3.00 0.91 7.33; H8 -2.59 1.91 5.94; C9 -1.30 0.25 6.25; C10 -0.97 -1.14 6.08; H11 -1.69 -1.94 5.89; C12 0.45 -1.31 6.19; H13 0.99 -2.24 6.11; C14 1.02 -0.01 6.41; H15 2.07 0.21 6.54; C16 -0.06 0.94 6.45; H17 0.05 2.01 6.61; C18 -0.40 -3.38 2.79; H19 -0.24 -4.38 2.35; H20 -0.22 -3.46 3.87; H21 -1.47 -3.12 2.65; C22 0.51 -2.35 2.14; H23 -0.30 -2.39 0.82; H24 1.56 -2.66 2.27; C25 0.32 -0.95 2.52; C26 1.35 0.02 2.77; H27 2.42 -0.20 2.83; C28 0.75 1.32 2.91; H29 1.27 2.25 3.11; C30 -0.67 1.17 2.79; H31 -1.41 1.97 2.83; C32 -0.94 -0.22 2.50; H33 -1.94 -0.66 2.46; Al(s) 1.21 -2.38 -0.09; H(l) -3.45 1.82 2.78; H(l) -3.35 -2.91 4.07"}}, "notes": ["In RPBE the reactant lies above the free molecule at this structure, so barriers and rates from that state mean little there."], "run_times": ["a search for a fragment's layers with the learned potential PET-MAD (302 atoms): 15,722 s on 16 vCPUs (Intel Xeon).", "anneals by molecular dynamics, and relaxations with a learned potential, and not DFT (158 atoms): 149 s on one shared H100.", "relaxations with a learned potential, and not DFT (158 atoms): 2 s on one shared H100.", "rev-vdW-DF2 relaxation of a slab in our DFT code, 5 runs (158 atoms): 259 to 1,224 s each on 16 vCPUs (AMD EPYC, Intel Xeon).", "rev-vdW-DF2 single point on a slab in our DFT code, with a search for lower electronic states, 3 runs (158 to 191 atoms): 59 to 660 s each on 16 vCPUs (AMD EPYC, Intel Xeon).", "a search for a fragment's poses with the learned potential PET-MAD (159 atoms): 1,028 s on 16 vCPUs (AMD EPYC).", "a search for a step's saddles with the learned potential PET-MAD, 2 runs (159 to 191 atoms): 1,246 to 8,673 s each on 16 vCPUs (AMD EPYC, Intel Xeon).", "a search for a fragment's poses among spectators with the learned potential PET-MAD (191 atoms): 1,020 s on 16 vCPUs (Intel Xeon).", "rev-vdW-DF2 search for a saddle and its ends in our DFT code, with the learned potential PET-MAD choosing the steps (191 atoms): 2,116 s on 16 vCPUs (Intel Xeon).", "r²SCAN+rVV10 single point on a slab in our DFT code, with a search for lower electronic states, 2 runs (158 to 191 atoms): 288 to 375 s each on 16 vCPUs (AMD EPYC).", "optB88-vdW single point on a slab in our DFT code, with a search for lower electronic states, 2 runs (158 to 191 atoms): 136 to 461 s each on 16 vCPUs (AMD EPYC, Intel Xeon).", "RPBE single point on a slab in our DFT code, with a search for lower electronic states, 2 runs (158 to 191 atoms): 107 to 419 s each on 16 vCPUs (AMD EPYC, Intel Xeon).", "rev-vdW-DF2 force constants of an adsorbate by finite differences in our DFT code, 6 runs (191 atoms): 996 to 2,729 s each on 16 vCPUs (AMD EPYC, Intel Xeon)."]}